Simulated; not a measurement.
{"formula": "Sr2NiIr", "space_group": "R3m", "property": "relaxed structure and formation energy", "method": {"name": "r²SCAN+rVV10", "program": "dft", "known_error": "On layered crystals in our tests, it missed measured formation enthalpies by 0.08 eV per atom and volumes by 1.9% on average. Its competing phases and elements may have used one too. Put on one zero, their energies agreed within 0.13 meV per atom in nine of ten, but about one magnetic run in fifty ended in another state."}, "notes": ["A learned potential took the relaxation's first steps, and DFT finished it. No distortion of lower symmetry was looked for, except any that an order of spins or orbitals brings, so the crystal may be unstable against one.", "The values with spin–orbit coupling rest on a further run, with no atom moved and the spins started along c. All the others leave it out.", "The hull is built from a list of measured and predicted phases of these elements, in the same method. Most of those were relaxed by a learned potential and then loosely by DFT, which in a few left the potential's cell as it was.", "In our tests the cohesive energies of 22 transition metals missed by 0.4 eV per atom on average, and a compound carries its elements' errors in proportion.", "The states at the Fermi level are averaged over about 0.1 eV.", "A label such as Sr1 counts that element's sites, in the structure's order.", "Our list of phases has no other structure of this formula, so none was compared."], "caution": "Some of these results are doubtful; see the notes after them.", "structure": {"cell": {"a": 4.155, "c": 24.079}, "sites": [["Sr", "3a", 0, 0, 0], ["Sr", "3a", 0, 0, 0.1655], ["Ni", "3a", 0, 0, 0.416], ["Ir", "3a", 0, 0, 0.7495]], "relaxed_in": "r²SCAN+rVV10", "before_relaxation": {"source": "a calculated one from the Open Quantum Materials Database", "space_group": "R3m", "cell": {"a": 4.219, "c": 24.035}, "sites": [["Sr", "3a", 0, 0, 0], ["Sr", "3a", 0, 0, 0.1642], ["Ni", "3a", 0, 0, 0.4154], ["Ir", "3a", 0, 0, 0.7488]]}}, "values": {"formation_energy_eV_per_atom": -0.167, "energy_above_hull_meV_per_atom": 0, "cohesive_energy_eV_per_atom": 4.27, "band_gap_eV": 0.0, "states_at_fermi_level_per_eV_per_atom": 1.07, "unenhanced_sommerfeld_coefficient_mJ_per_K2_per_mol_of_atoms": 2.51, "density_g_per_cm3": 5.9, "volume_Å3_per_atom": 30.0, "magnetic_order": "antiferromagnetic", "kind_of_order_is_decided_in_this_method": false, "net_moment_μB_per_formula_unit": 0.0, "formation_energy_with_spin_orbit_eV_per_atom": -0.16, "band_gap_with_spin_orbit_eV": 0.0, "states_at_fermi_level_with_spin_orbit_per_eV_per_atom": 1.06, "dimensions_of_bonding": 2, "is_polar": true, "nearest_neighbours_Å": {"Ni–Ir": 2.4, "Sr–Ir": 3.12, "Sr–Ni": 3.12}, "neighbours": {"Sr1": "3 Ni at 3.12 Å and 3 Ir at 3.12 Å", "Sr2": "3 Ir at 3.12 Å and 3 Ni at 3.12 Å", "Ni": "3 Ir at 2.40 Å and 6 Sr at 3.12 Å", "Ir": "3 Ni at 2.40 Å and 6 Sr at 3.12 Å"}, "shortest_distances_of_other_pairs_Å": {"Sr–Sr": 3.99}, "lowest_mixture_of_other_formulas": [{"formula": "SrIr", "space_group": "P6_3/mmc", "share_of_atoms": 0.4, "formation_energy_eV_per_atom": -0.297, "structure_is_by_analogy": true}, {"formula": "Sr6Ir", "space_group": "Pnma", "share_of_atoms": 0.35, "formation_energy_eV_per_atom": -0.128, "structure_is_from": "Alexandria"}, {"formula": "Ni", "share_of_atoms": 0.25}], "energy_above_that_mixture_meV_per_atom": -4}, "notes_on_the_results": {"notes": ["The strongest bonds, judged by their lengths, form layers, and the shortest contact between those is Sr–Sr at 4.70 Å.", "The formation energy is relative to fcc Sr (ferromagnetic in r²SCAN+rVV10, unlike the real metal; the moments lower that metal by about 8 meV per Sr atom), ferromagnetic fcc Ni and fcc Ir.", "The relaxed crystal is itself among the listed phases, one from OQMD.", "The magnetic order is undecided, since the lowest states are too close to rank with confidence. DFT often gives a metal weak moments that the real one lacks, so this one's may not be real."]}, "run_times": {"relaxation_and_ground_state": ["The learned potential PET-OMat, first guess at the structure, which DFT may not use (4 atoms): 10 s on 4 vCPUs (AMD EPYC).", "r²SCAN+rVV10 single point, 5 runs: from 9 s (4 atoms, 338 k-points, light settings) to 17 s (4 atoms, 100 k-points, spin-polarised) on 4 vCPUs (AMD EPYC), summing to 71 s.", "r²SCAN+rVV10 single point, 2 runs (8 atoms, 196 k-points, spin-polarised, light settings): 16 s each on 16 vCPUs (AMD EPYC).", "r²SCAN+rVV10 relaxation, 3 runs (spin-polarised): from 19 s (4 atoms, 392 k-points, 6 steps) to 48 s (4 atoms, 2,048 k-points, 4 steps) on 16 vCPUs (AMD EPYC), summing to 1.8 min.", "r²SCAN+rVV10 single point with band energies (8 atoms, 1,024 k-points, bands at 111 k-points, spin-polarised): 40 s on 16 vCPUs (AMD EPYC).", "r²SCAN+rVV10 single point with density of states (8 atoms, 100 k-points, 800-point k-mesh for the density of states, spin-polarised): 17 s on 16 vCPUs (AMD EPYC).", "r²SCAN+rVV10+SOC single point with density of states (8 atoms, 100 k-points, 800-point k-mesh for the density of states): 1.9 min on 16 vCPUs (AMD EPYC).", "Together these used 88 vCPU-minutes."]}}